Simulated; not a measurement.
{"formula": "Sr2BiIrO6", "space_group": "R-3", "property": "Bader charges", "method": {"name": "r²SCAN, with Bader's analysis of the density", "program": "our DFT code", "known_error": "In our tests on over 100 crystals, our DFT code's and VASP's mean charges of an element differed by 0.01 e in the median, and by about 0.3 e at most, in perchlorates, where our DFT code's match a calculation with all the electrons."}, "notes": ["A Bader charge is not an oxidation state: in a salt it's usually smaller, and in an alloy it also counts how the atoms share the space.", "Our own script averages the atoms' charges, and gives any maximum of the density on a bond between two like atoms of a non-metal or metalloid to those atoms.", "The values leave out spin–orbit coupling.", "The remaining notes are on the crystal's structure and ground state.", "With spin–orbit coupling a gap in r²SCAN is usually too narrow, so it needn't be nearer the real one than the gap without.", "The magnetic orders were compared without spin–orbit coupling, which is strong on Ir, and can change which is lowest.", "r²SCAN can choose the wrong magnetic order, or give one to a crystal that really has none."], "caution": "The crystal's structure or ground state is in some doubt; see the notes after the results.", "structure": {"cell": {"a": 5.995, "c": 13.779}, "sites": [["Sr", "6c", 0, 0, 0.2599], ["Bi", "3a", 0, 0, 0], ["Ir", "3b", 0, 0, 0.5], ["O", "18f", 0.0343, 0.432, 0.2475]], "relaxed_in": "r²SCAN", "starting_structure": "a calculated one, made by putting other elements into a structure from the Materials Project or the Crystallography Open Database and relaxing it with the learned potential PET-OMat"}, "values": {"mean_charges_e": {"Sr": 1.63, "Bi": 1.97, "Ir": 2.0, "O": -1.2}, "mean_basin_volumes_Å3": {"Sr": 16.7, "Bi": 16.6, "Ir": 11.4, "O": 13.6}}, "ground_state": {"method": "r²SCAN", "program": "our DFT code", "energy_above_hull_meV_per_atom": 52, "magnetic_order": "antiferromagnetic"}, "notes_on_the_results": {"notes": ["The remaining notes are on the crystal's structure and ground state.", "Without a U, the gap in r²SCAN of a compound with moments on an open d shell can be several times too narrow."]}, "run_times": {"this_property": ["Our DFT code, r²SCAN single point with Bader charges (20 atoms, 392 k-points, spin-polarised): 46 s on 16 vCPUs (AMD EPYC)."]}}